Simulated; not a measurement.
{"formula": "MgCd2S3", "space_group": "Imm2", "property": "point defect", "of": {"defect": "In on Cd's site"}, "method": {"name": "r²SCAN supercell at one k-point, searched from several starting structures in PBEsol, corrected for its size, and set against HSE06's band edges", "program": "VASP 6.6.1, with our DFT code for the band edges and the permittivity, and pydefect 0.10.1 for the correction", "known_error": "Twenty donors' levels were 0.15 eV from measured ones on average, but the seven deeper than 0.1 eV were 0.4 off and the worst 1.4; formation energies were 0.5 eV off for Schottky and Frenkel pairs, nearly all in halides, and a like calculation of neutral oxygen vacancies was 0.8 eV off."}, "notes": ["Charges from +1 to −1 were calculated, in a supercell of 48 atoms whose images lie 10.1 Å apart. There, at one mean-value k-point, away from Γ, VASP relaxed ten defect structures with PBEsol, and then, with r²SCAN, the best at each charge that the defect held. A relaxation stops, often at its first step in the second functional, once it is predicted to gain under 4 meV more in the first or 8 meV in the second, and that gain is counted. One that runs out of steps may have up to 50 meV left. The size correction (after Kumagai and Oba) uses a static permittivity of 7.9 to 8.0 by axis.", "The remaining notes are on the crystal's structure and ground state.", "The gap in r²SCAN is typically 20 to 30% too narrow, by our tests."], "caution": "Some of these results are doubtful; see the notes after them.", "structure": {"cell": {"a": 4.107, "b": 12.308, "c": 5.796}, "sites": [["Mg", "2a", 0, 0, 0], ["Cd", "4d", 0, 0.3347, 0.0031], ["S", "2b", 0, 0.5, 0.2676], ["S", "4d", 0, 0.162, 0.2444]], "relaxed_in": "r²SCAN", "starting_structure": "a calculated one from the Alexandria database"}, "values": {"host_band_gap_eV": 2.78, "stable_charges": [1, 0], "further_charges_may_be_stable": true, "transition_levels": [{"charges": "+1/0", "above_valence_band_eV": null, "below_conduction_band_eV": null}], "formation_energy_with_fermi_level_at_valence_band_top_eV": {"+1": -1.88, "0": null, "-1": 4.15}, "formation_energy_with_fermi_level_in_mid_gap_eV": -0.49, "growth_for_these_energies": {"favours_the_defect": "most", "chemical_potentials_from_elements_at_0_K_eV": {"In": 0.0, "Cd": -0.21}, "in_equilibrium_with": ["the phases into which the crystal would decompose, in its place", "solid CdS from the Materials Project", "solid InS from the Materials Project"]}, "unpaired_electrons": {"+1": 0, "0": 1}}, "ground_state": {"method": "r²SCAN", "program": "our DFT code", "energy_above_hull_meV_per_atom": 12, "magnetic_order": "none"}, "notes_on_the_results": {"notes": ["Aligned by the mean electrostatic potential, HSE06's valence-band top lies 0.40 eV below r²SCAN's, and its conduction-band bottom 0.14 eV above r²SCAN's, whose gap is 2.24 eV with the supercell's settings. Unless it is said below, a deep level stays put while those edges move, so its depth changes by that edge's shift.", "It isn't known whether the defect can turn negative.", "At a charge of +1, it has 4 S at 2.47 Å, where Cd had 4 S at 2.54 Å. At a charge of 0 the defect has the localised electron. 39% of its orbital is on one In, with 48% in all on four S nearby. The In's 4 bonds to S, of 2.47 Å, lengthen by 0.20 Å.", "At a charge of −1 it or the atoms near it can rearrange, but the best such structure that was found misses being stable by 0.67 eV where it comes nearest: it has 4 S at 2.83 to 2.92 Å, where Cd had 4 S at 2.54 Å.", "These energies put the crystal 12 meV per atom above its competing phases of other formulas, which is within the functional's error, so it is taken as level with them, which narrows the chemical potentials' range or fixes them.", "The following capture's numbers are only for information, and aren't settled, since the energy of one of its two charges isn't. At a charge of 0 the defect can capture a hole from the valence-band top, which frees 2.57 eV. The atoms then move, by 2.7 amu^½ Å in mass-weighted distance, and give 0.70 eV to phonons, so the emission peaks at 1.87 eV. Of that relaxation, 0.14 eV is the correction for the cell's size, mostly for the ions' polarisation beyond it. The motion and its forces are only those within the cell. By the forces that set off that motion, the phonons' mean energy is 32 meV, and so the Huang–Rhys factor is 22. That makes the band 0.35 eV wide at half its height in the cold, and 0.47 eV at 300 K. The two states' parabolas cross 1.3 eV up, which is the classical barrier to capture without light. Any error in HSE06's gap passes into these energies.", "At a charge of 0 the electron is loosely trapped. In our tests such ones came out up to 1.1 eV deeper than in HSE06, so that charge's energy and levels aren't settled.", "These numbers aren't settled, and are only for information. With the Fermi level at the valence-band top, the formation energy came out at 0.69 eV at a charge of 0. A localised carrier's energy is from an orbital of the distorted cell without it, and moves with its band edge from r²SCAN to HSE06. Counted from the valence-band top, the runs put the level (+1/0) at 2.57 eV.", "With the Fermi level less than 1.88 eV above the valence-band top its energy is below zero, so it would form until it had pushed the Fermi level back.", "Only the nearest neighbours are listed, so longer bonds may be left out. HSE06 often makes so wide a gap too narrow, by a few tenths of an eV or, in the widest, by over 2 eV, so levels may lie further from one edge or both than is given, and one just inside the true gap may be missed. The edges' error also passes into the formation energies of charged states, and of those with a shallow or localised carrier.", "Another form of this crystal is 5 meV per atom lower, so this one may be unstable to a distortion that this supercell can't hold."]}, "run_times": {"this_property": ["Our DFT code, r²SCAN single point (6 atoms, 64 k-points): 7 s on 4 vCPUs (AMD EPYC).", "Our DFT code, HSE06 single point (6 atoms, 72 k-points): 27 s on 16 vCPUs (AMD EPYC).", "Our DFT code, r²SCAN single point with band energies (6 atoms, 135 k-points, bands at 4 k-points): 7 s on 4 vCPUs (AMD EPYC).", "Our DFT code, r²SCAN DFPT Γ-point phonons, permittivity and Born charges with their ground state (6 atoms, 120 k-points, further k-points of its own for the field's response): 30 s on 16 vCPUs (AMD EPYC).", "pydefect, finite-size charge corrections, 13 runs: 2 to 3 s each on 4 vCPUs (AMD EPYC), summing to 30 s.", "Its runs, timed or not, include those on the perfect crystal, and any on an element, but not those behind its hull of competing phases."]}}